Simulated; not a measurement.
{"formula": "SrMn2Ge2", "space_group": "I4/mmm", "property": "relaxed structure and formation energy", "method": {"name": "r²SCAN", "program": "dft", "known_error": "On magnetic metals in our tests, it missed measured formation enthalpies by 0.08 eV per atom and volumes by 2% on average. Its competing phases and elements may have used one too. Put on one zero, their energies agreed within 0.13 meV per atom in nine of ten, but about one magnetic run in fifty ended in another state."}, "notes": ["A learned potential took the relaxation's first steps, and DFT finished it. No distortion of lower symmetry was looked for, except any that an order of spins or orbitals brings, so the crystal may be unstable against one.", "The hull is built from a list of measured and predicted phases of these elements, in the same method. Most of those were relaxed by a learned potential and then loosely by DFT, which in a few left the potential's cell as it was.", "In our tests the cohesive energies of 22 transition metals missed by 0.4 eV per atom on average, and a compound carries its elements' errors in proportion.", "The states at the Fermi level are averaged over about 0.1 eV.", "Our list of phases has no other structure of this formula, so none was compared.", "r²SCAN can give a metal moments that are too large, or that the real one lacks, and can choose the wrong order.", "r²SCAN's large moments on Mn made several metals' volumes over 5% too large in our tests."], "structure": {"cell": {"a": 4.32, "c": 10.85}, "sites": [["Sr", "2a", 0, 0, 0], ["Mn", "4d", 0, 0.5, 0.25], ["Ge", "4e", 0, 0, 0.3785]], "relaxed_in": "r²SCAN", "before_relaxation": {"source": "a calculated one from the Materials Project", "space_group": "I4/mmm", "cell": {"a": 4.082, "c": 11.529}, "sites": [["Sr", "2a", 0, 0, 0], ["Mn", "4d", 0, 0.5, 0.25], ["Ge", "4e", 0, 0, 0.3662]]}}, "values": {"formation_energy_eV_per_atom": -0.521, "energy_above_hull_meV_per_atom": 0, "cohesive_energy_eV_per_atom": 3.72, "band_gap_eV": 0.0, "states_at_fermi_level_per_eV_per_atom": 0.18, "unenhanced_sommerfeld_coefficient_mJ_per_K2_per_mol_of_atoms": 0.43, "density_g_per_cm3": 5.62, "volume_Å3_per_atom": 20.25, "magnetic_order": "antiferromagnetic", "kind_of_order_is_decided_in_this_method": true, "net_moment_μB_per_formula_unit": 0.0, "dimensions_of_bonding": 3, "is_polar": false, "nearest_neighbours_Å": {"Mn–Ge": 2.57, "Sr–Ge": 3.33}, "neighbours": {"Sr": "8 Ge at 3.33 Å and 8 Mn at 3.47 Å", "Mn": "4 Ge at 2.57 Å, 4 Mn at 3.05 Å and 4 Sr at 3.47 Å", "Ge": "4 Mn at 2.57 Å, 1 Ge at 2.64 Å and 4 Sr at 3.33 Å"}, "lowest_mixture_of_other_formulas": [{"formula": "SrMnGe", "space_group": "P4/nmm", "share_of_atoms": 0.45, "formation_energy_eV_per_atom": -0.573, "structure_is_from": "the Materials Project"}, {"formula": "Mn5Ge3", "space_group": "P6_3/mcm", "share_of_atoms": 0.4, "formation_energy_eV_per_atom": -0.193, "structure_is_from": "the Materials Project"}, {"formula": "SrGe2", "space_group": "P-3m1", "share_of_atoms": 0.15, "formation_energy_eV_per_atom": -0.572, "structure_is_from": "the Materials Project"}], "energy_above_that_mixture_meV_per_atom": -101}, "notes_on_the_results": {"notes": ["The formation energy is relative to fcc Sr (ferromagnetic in r²SCAN, unlike the real metal; the moments lower it by about 8 meV per atom), antiferromagnetic δ-Mn (lower in r²SCAN than its usual form) and diamond Ge.", "The relaxed crystal is itself among the listed phases, one from the Materials Project, and the Materials Project or the COD lists a sample in its space group.", "It has no gap, as the valence and conduction bands overlap, by at least 0.27 eV."]}, "run_times": {"relaxation_and_ground_state": ["r²SCAN single point, 8 runs (spin-polarised): from 7 s (5 atoms, 100 k-points) to 23 s (5 atoms, 864 k-points) on 4 vCPUs, summing to 1.9 min.", "r²SCAN single point, 4 runs (10 atoms, spin-polarised, light settings): from 6 s (256 k-points) to 8 s (288 k-points) on 16 vCPUs (AMD EPYC), summing to 29 s.", "r²SCAN relaxation, 3 runs (5 atoms, 400 k-points, spin-polarised): from 12 s (2 steps) to 25 s (5 steps) on 4 vCPUs (Intel Xeon), summing to 53 s.", "r²SCAN relaxation (10 atoms, 200 k-points, spin-polarised, 6 steps): 15 s on 16 vCPUs (AMD EPYC).", "r²SCAN single point with band energies, 2 runs (5 atoms, 864 k-points, spin-polarised): 14 s (bands at 199 k-points) and 26 s (bands at 625 k-points) on 16 vCPUs (AMD EPYC).", "r²SCAN single point with band energies (5 atoms, 864 k-points, bands at 7 k-points, spin-polarised): 21 s on 4 vCPUs (Intel Xeon).", "Together these used 35 vCPU-minutes."]}}